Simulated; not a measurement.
{"formula": "Tl3La2NpTe6", "space_group": "C2/m", "property": "electric field gradients and quadrupole couplings", "method": {"name": "r²SCAN+rVV10", "program": "dft", "known_error": "In our tests on 74 crystals, none a known magnet or with a U, 83 quadrupole couplings lay typically 10% from the measured ones, but small ones can be far off, and in four salts with nearly degenerate d orbitals Fe's Mössbauer splittings were mostly 1.6 to 3 times too large."}, "notes": ["The gradients are for atoms at rest. Vzz is the tensor's principal value of largest size. A coupling is the size of eQVzz/h, for the isotope's tabulated quadrupole moment Q (Stone, IAEA, INDC(NDS)-0833, 2021). A site's number counts its element's sites in the structure's order.", "Spin–orbit coupling is left out, which can move the gradients at and beside Tl, Np and Te. In our tests it moved some heavy elements' by next to nothing, and Bi's in Bi₂Se₃ by over half.", "We haven't compared a gradient at Tl1 and Tl2 with measurement, so the known error doesn't cover it.", "The gradients are those of the magnetic state, whose order, uneven filling of the orbitals or slight distortion can give a site a gradient or an asymmetry that the structure's symmetry forbids. Where it makes a site's atoms differ, the largest is given. An NQR line leaves out the hyperfine field of that order, which would split it.", "The remaining notes are on the crystal's structure and ground state.", "A partly filled 5f shell has several states in r²SCAN, and a calculation can end in one that is up to 0.1 eV per atom above the lowest, with another gap and another ranking of the magnetic orders.", "The ground state's moments on neptunium are the spins alone, without the orbital moments that spin–orbit coupling brings. The real moments on neptunium, and their order, may be quite different, or they may vanish.", "With moments on an open 5f shell, the gap in r²SCAN+rVV10 was typically one to two thirds of HSE06's in our tests, both without spin–orbit coupling, which may narrow them.", "With spin–orbit coupling a gap in r²SCAN+rVV10 is usually too narrow, so it needn't be nearer the real one than the gap without.", "r²SCAN+rVV10 can choose the wrong magnetic order, or give one to a crystal that really has none."], "caution": "Some of these results are doubtful; see the notes after them.", "structure": {"cell": {"a": 7.969, "b": 13.801, "c": 8.458, "beta": 108.3}, "sites": [["Tl", "2a", 0, 0, 0], ["Tl", "4g", 0, 0.3322, 0], ["La", "4h", 0, 0.1665, 0.5], ["Np", "2d", 0, 0.5, 0.5], ["Te", "4i", 0.247, 0, 0.7248], ["Te", "8j", 0.2384, 0.3359, 0.7232]], "relaxed_in": "r²SCAN+rVV10", "starting_structure": "a calculated one from the Alexandria database"}, "values": {"sites": {"Tl1": {"Vzz_1e21_V_per_m2": 2.57, "asymmetry": 0.93}, "Tl2": {"Vzz_1e21_V_per_m2": -2.23, "asymmetry": 0.41}, "La": {"Vzz_1e21_V_per_m2": 1.37, "asymmetry": 0.14, "Vzz_axis": "at 55° to its shortest bond (to Te)", "isotope": "139La", "quadrupole_coupling_size_MHz": 6.82, "highest_NQR_line_MHz": 1.46}, "Np": {"Vzz_1e21_V_per_m2": null}, "Te1": {"Vzz_1e21_V_per_m2": 3.97, "asymmetry": 0.14}, "Te2": {"Vzz_1e21_V_per_m2": 3.89, "asymmetry": 0.11}}}, "ground_state": {"method": "r²SCAN+rVV10", "program": "dft", "energy_above_hull_meV_per_atom": 1, "magnetic_order": "antiferromagnetic", "kind_of_order_is_decided_in_this_method": false}, "notes_on_the_results": {"notes": ["In 10²¹ V/m², Vzz comes out as +3.71 (asymmetry 0.22) at Np. That isn't given as a value, since the f shell may be partly filled, and this calculation can't be relied on for which of its orbitals are filled.", "Where the asymmetry is near 1, Vzz's sign and axis say little.", "The remaining notes are on the crystal's structure and ground state.", "The magnetic order is undecided, since the lowest states are too close to rank with confidence. The spins lie 8.0 Å or more apart and hardly couple, so they would be paramagnetic at all but the lowest temperatures.", "The gap depends on the order: in r²SCAN+rVV10 and on the same k-points, another state, with a net moment of 4.0 μB per formula unit, has a gap that is 0.07 eV narrower.", "The ground state's band edges weren't searched for again with spin–orbit coupling, so its gap with that may be too wide."]}, "run_times": {"this_property": ["r²SCAN+rVV10 single point with electric field gradients (24 atoms, 48 k-points, spin-polarised): 1.8 min on 16 vCPUs (Intel Xeon)."]}}